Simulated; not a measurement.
{"formula": "CaPtGaAl2", "space_group": "I4mm", "property": "orbital make-up of the electronic states", "method": {"name": "r²SCAN, with Löwdin's projections of the states", "program": "our DFT code", "known_error": "In our tests on 61 crystals, our DFT code and VASP agreed within 0.05 eV on a centre and 1 point on a share nine times in ten, but another choice of orbitals often changes a share by 10 to 60% of itself, and typically moves a centre by 0.1 eV, or by 0.3 for an early metal's d and 0.7 for a metal's p."}, "notes": ["Our DFT code projects the states on free atoms' orbitals, made orthogonal by Löwdin's method, and our own script averages over energy, so counts and shares are approximate.", "A shell's centre is the mean energy of the middle 80% of its filled states, over all its element's atoms, and its marks are the means around their 10% and 90% points. Its count includes its share of the bonds, so a formally empty shell has one too.", "Energies are from the Fermi level, and states are counted down to −12 eV, or −17 for Ga 4s, Ga 4p and Al 3p. A shell may have gaps between its marks, so its centre is a mean and needn't be a level. Weight in a distant band can pull a mark far out, and the centre too.", "Densities of states are of both spins, and are converged to about 5%, except beside narrow peaks and in dips. Those at the Fermi level are averaged over about 0.1 eV, so beside a steep edge they take in its tail.", "The rest of the states lies in shells that aren't named, such as most elements' outer s, or in no orbital, as between the atoms. Most metals' empty p shells aren't projected on, so their neighbours' counts and shares take in part of that weight.", "The empty d shell of Ca is projected on for the shares, and not for the counts.", "The d shell of Ca is wide enough to take in part of the neighbours' states, so its weight at the Fermi level can be too high.", "These states are calculated without spin–orbit coupling, which would split Pt 5d."], "values": {"filled_shells": {"Pt 5d": {"electrons_per_atom": 9.1, "centre_eV": -3.93, "lower_mark_eV": -5.1, "upper_mark_eV": -2.3}, "Ga 4s": {"electrons_per_atom": 1.2, "centre_eV": -6.46, "lower_mark_eV": -9.1, "upper_mark_eV": -2.2}, "Ga 4p": {"electrons_per_atom": 2.7, "centre_eV": -2.6, "lower_mark_eV": -6.4, "upper_mark_eV": -0.5}, "Al 3p": {"electrons_per_atom": 2.2, "centre_eV": -3.62, "lower_mark_eV": -7.8, "upper_mark_eV": -0.5}}, "states_at_the_fermi_level_per_eV_per_atom": 0.37, "mean_states_per_eV_per_atom_in_ranges_from_the_fermi_level": {"−1.5 to 0 eV": 0.43, "−0.3 to 0 eV": 0.4, "0 to 0.3 eV": 0.35, "0 to 1.5 eV": 0.3}, "shares_at_the_fermi_level_percent": {"Al 3p": 33, "Ga 4p": 23, "Ca 3d": 17, "Pt 5d": 12, "Ga 4s": 2, "the rest": 13}, "states_at_the_fermi_level_per_eV_per_atom_of_its_element": {"Ca 3d": 0.31, "Pt 5d": 0.21, "Ga 4s": 0.035, "Ga 4p": 0.43, "Al 3p": 0.31}}, "structure": {"cell": {"a": 4.185, "c": 10.963}, "sites": [["Ca", "2a", 0, 0, 0], ["Pt", "2a", 0, 0, 0.373], ["Ga", "2a", 0, 0, 0.6015], ["Al", "4b", 0, 0.5, 0.25]], "relaxed_in": "r²SCAN", "starting_structure": "a calculated one from the Open Quantum Materials Database"}, "ground_state": {"method": "r²SCAN", "program": "our DFT code", "energy_above_hull_meV_per_atom": 38, "magnetic_order": "none"}, "notes_on_the_results": {"notes": ["Within 1.5 eV of the Fermi level the density of states, per eV and atom and averaged over about 0.1 eV, is highest (0.50) at −0.50 eV. Within 1.5 eV of the Fermi level it is lowest (0.20) at the upper end of that range."]}, "run_times": {"this_property": ["Our DFT code, r²SCAN single point with density of states, 2 runs (5 atoms, 9×9×9 k-mesh, 17×17×17 k-mesh for the density of states): 39 s each on 4 vCPUs (AMD EPYC).", "Of these, the runs added for the analysis of the shells (methods run: r²SCAN) used 2.6 vCPU-minutes.", "Of these, the runs added for the analysis of the Fermi level (methods run: r²SCAN) used 2.6 vCPU-minutes.", "A calculation may also rest on runs that weren't added for it."]}}